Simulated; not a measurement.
{"formula": "CsHoSnCl6", "space_group": "P312", "property": "band gap", "method": {"name": "HSE06, without phonons or spin–orbit coupling, but for the values that name the coupling", "program": "our DFT code"}, "notes": ["HSE06's band edges were sought on its k-mesh, at points where the ground state's bands lie at or near their edges, and where its own levels pointed to a narrower gap. So a place that symmetry doesn't fix is usually taken from those bands, and is only rough.", "Real 4f levels can lie within the gap, and absorb light below it.", "Coordinates of k are in the reciprocal axes of the conventional cell.", "The remaining notes are on the crystal's structure and ground state.", "Ho is calculated as trivalent, with its 4f electrons held in the core, so their moment and levels are left out. Its PAW file is pslibrary's, regenerated with an added f projector that was set by agreement with VASP.", "The ground state's values with spin–orbit coupling are our DFT code's without it, plus the changes that VASP finds in r²SCAN, since our DFT code can't add it with our PAW files that hold 4f electrons in the core."], "caution": "The crystal's structure or ground state is in some doubt; see the notes after the results.", "structure": {"cell": {"a": 7.204, "c": 7.212}, "sites": [["Cs", "1a", 0, 0, 0], ["Ho", "1d", "1/3", "2/3", 0.5], ["Sn", "1f", "2/3", "1/3", 0.5], ["Cl", "6l", 0.0214, 0.3891, 0.2879]], "relaxed_in": "r²SCAN+rVV10", "starting_structure": "a calculated one from the Alexandria database"}, "values": {"band_gap_eV": 4.82, "gap_type": "indirect", "valence_top_at": "near k = (0.67, −0.33, 0.33)", "conduction_bottom_at": "A", "least_direct_gap_eV": 4.86, "least_direct_gap_at": "near k = (0.67, −0.33, 0.25)", "band_gap_with_spin_orbit_eV": 4.59, "least_direct_gap_with_spin_orbit_eV": 4.61}, "ground_state": {"method": "r²SCAN+rVV10", "program": "our DFT code", "energy_above_hull_meV_per_atom": 62, "band_gap_eV": 4.23, "band_gap_with_spin_orbit_eV": 4.0, "magnetic_order_without_4f_moments": "none"}, "notes_on_the_results": {"notes": ["The gap with spin–orbit coupling is HSE06's, less the 0.23 eV that the coupling takes from the gap in VASP's r²SCAN on this structure. That is only an estimate, and may be too wide, since VASP's band edges weren't searched for. The least direct gap with it is estimated in the same way. The coupling can't be added in our DFT code, since our PAW files with 4f electrons in the core are only scalar-relativistic.", "The remaining notes are on the crystal's structure and ground state.", "The ground state's band edges weren't searched for again with spin–orbit coupling, so its gap with that may be too wide."], "on_the_method": {"known_error": "In our tests on ten ionic halides to which it gave 4 to 6 eV, HSE06 was 1.1 to 2.6 eV narrower than the measured band gap."}}, "run_times": {"this_property": ["Our DFT code, HSE06 single point with band energies (9 atoms, 3×3×3 k-mesh, bands at 6 k-points): 1.8 min on 16 vCPUs (Intel Xeon)."]}}